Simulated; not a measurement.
{"formula": "Ca2Ni3AlSi4", "space_group": "P-4m2", "property": "orbital make-up of the electronic states", "method": {"name": "r²SCAN, with Löwdin's projections of the states", "program": "our DFT code", "known_error": "In our tests on 61 crystals, our DFT code and VASP agreed within 0.05 eV on a centre and 1 point on a share nine times in ten, but another choice of orbitals often changes a share by 10 to 60% of itself, and typically moves a centre by 0.1 eV, or by 0.3 for an early metal's d and 0.7 for a metal's p."}, "notes": ["Our DFT code projects the states on free atoms' orbitals, made orthogonal by Löwdin's method, and our own script averages over energy, so counts and shares are approximate.", "A shell's centre is the mean energy of the middle 80% of its filled states, over all its element's atoms, and its marks are the means around their 10% and 90% points. Its count includes its share of the bonds, so a formally empty shell has one too.", "Energies are from the Fermi level, and states are counted down to −12 eV, or −17 for Al 3p and Si 3p. A shell may have gaps between its marks, so its centre is a mean and needn't be a level. Weight in a distant band can pull a mark far out, and the centre too.", "Densities of states are of both spins, and are converged to about 5%, except beside narrow peaks and in dips. Those at the Fermi level are averaged over about 0.1 eV, so beside a steep edge they take in its tail.", "The rest of the states lies in shells that aren't named, such as most elements' outer s, or in no orbital, as between the atoms. Most metals' empty p shells aren't projected on, so their neighbours' counts and shares take in part of that weight.", "The empty d shell of Ca is projected on for the shares, and not for the counts.", "The d shell of Ca is wide enough to take in part of the neighbours' states, so its weight at the Fermi level can be too high."], "structure": {"cell": {"a": 3.949, "c": 9.992}, "sites": [["Ca", "2g", 0, 0.5, 0.2593], ["Ni", "1a", 0, 0, 0], ["Ni", "2g", 0, 0.5, 0.6203], ["Al", "1b", 0.5, 0.5, 0], ["Si", "1c", 0.5, 0.5, 0.5], ["Si", "1d", 0, 0, 0.5], ["Si", "2g", 0, 0.5, 0.852]], "relaxed_in": "r²SCAN", "starting_structure": "a calculated one from the Alexandria database"}, "values": {"filled_shells": {"Ni 3d": {"electrons_per_atom": 8.9, "centre_eV": -2.24, "lower_mark_eV": -3.7, "upper_mark_eV": -1.0}, "Al 3p": {"electrons_per_atom": 2.4, "centre_eV": -4.39, "lower_mark_eV": -8.8, "upper_mark_eV": -1.0}, "Si 3p": {"electrons_per_atom": 3.3, "centre_eV": -3.34, "lower_mark_eV": -6.7, "upper_mark_eV": -0.7}}, "states_at_the_fermi_level_per_eV_per_atom": 0.4, "mean_states_per_eV_per_atom_in_ranges_from_the_fermi_level": {"−1.5 to 0 eV": 0.67, "−0.3 to 0 eV": 0.42, "0 to 0.3 eV": 0.34, "0 to 1.5 eV": 0.29}, "shares_at_the_fermi_level_percent": {"Si 3p": 37, "Ni 3d": 33, "Ca 3d": 14, "Al 3p": 4, "the rest": 13}, "states_at_the_fermi_level_per_eV_per_atom_of_its_element": {"Ca 3d": 0.29, "Ni 3d": 0.44, "Al 3p": 0.15, "Si 3p": 0.37}}, "ground_state": {"method": "r²SCAN", "program": "our DFT code", "energy_above_hull_meV_per_atom": 26, "magnetic_order": "none"}, "notes_on_the_results": {"notes": ["Within 1.5 eV of the Fermi level the density of states, per eV and atom and averaged over about 0.1 eV, is highest (1.06) at the lower end of that range. Within 1.5 eV of the Fermi level it is lowest (0.23) at the upper end of that range."]}, "run_times": {"this_property": ["Our DFT code, r²SCAN single point with density of states, 2 runs (10 atoms, 324 k-points, 2,023-point k-mesh for the density of states): 22 s each on 16 vCPUs (AMD EPYC).", "Of these, the runs added for the analysis of the shells (methods run: r²SCAN) used 5.9 vCPU-minutes.", "Of these, the runs added for the analysis of the Fermi level (methods run: r²SCAN) used 5.9 vCPU-minutes.", "A calculation may also rest on runs that weren't added for it."]}}